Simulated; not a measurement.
{"formula": "Al4TiO8", "space_group": "C2/m", "property": "infrared spectrum", "method": {"name": "r²SCAN, from the harmonic vibrations at Γ and the Born charges", "program": "dft", "known_error": "In our tests of r²SCAN on 200 measured infrared and Raman lines of 41 crystals, half of the frequencies were within 1.6% and nine in ten within 7%, soft ones worst, but no intensity was compared with a measurement."}, "notes": ["By symmetry, the optical modes are 12Ag + 6Bg, seen in Raman spectra alone; and 6Au + 12Bu, seen in infrared spectra alone.", "Only a few kinds of bond are examined in naming a mode's motion, so it may also stretch others.", "The lines are at their harmonic, transverse frequencies. Stability away from Γ wasn't calculated. Intensities are areas, averaged over directions and for a mole of the formula as it's written. A relative one has the largest as 100, and is null where symmetry forbids the line. Brackets give the direction of the field that is absorbed. Only the main shares of the kinetic energy are given.", "The remaining notes are on the crystal's structure and ground state.", "The gap in r²SCAN is typically 20 to 30% too narrow, by our tests."], "values": {"infrared_active_lines": 18, "strongest_line_cm-1": 590, "its_intensity_km_per_mol": 2305, "total_intensity_km_per_mol": 13136, "highest_polar_longitudinal_frequency_cm-1": 928, "lines": [{"frequency_cm-1": 100, "symmetry": "Au (∥ b)", "relative_intensity": 33, "raman_active": false, "kinetic_energy": "Ti 81%"}, {"frequency_cm-1": 176, "symmetry": "Bg", "relative_intensity": null, "raman_active": true, "kinetic_energy": "Al 64%, O 36%"}, {"frequency_cm-1": 201, "symmetry": "Bu (⊥ b)", "relative_intensity": 3, "raman_active": false, "kinetic_energy": "Ti 37%, O 37%, Al 26%"}, {"frequency_cm-1": 206, "symmetry": "Ag", "relative_intensity": null, "raman_active": true, "kinetic_energy": "O 80%, Al 20%"}, {"frequency_cm-1": 249, "symmetry": "Au (∥ b)", "relative_intensity": 0, "raman_active": false, "kinetic_energy": "Al 66%, O 34%"}, {"frequency_cm-1": 259, "symmetry": "Bg", "relative_intensity": null, "raman_active": true, "kinetic_energy": "Al 71%, O 29%"}, {"frequency_cm-1": 266, "symmetry": "Ag", "relative_intensity": null, "raman_active": true, "kinetic_energy": "Al 73%, O 27%"}, {"frequency_cm-1": 275, "symmetry": "Bu (⊥ b)", "relative_intensity": 10, "raman_active": false, "kinetic_energy": "O 78%, Al 20%"}, {"frequency_cm-1": 297, "symmetry": "Au (∥ b)", "relative_intensity": 42, "raman_active": false, "kinetic_energy": "O 92%"}, {"frequency_cm-1": 304, "symmetry": "Bu (⊥ b)", "relative_intensity": 34, "raman_active": false, "kinetic_energy": "O 54%, Ti 31%"}, {"frequency_cm-1": 323, "symmetry": "Ag", "relative_intensity": null, "raman_active": true, "kinetic_energy": "O 76%, Al 24%"}, {"frequency_cm-1": 334, "symmetry": "Bu (⊥ b)", "relative_intensity": 38, "raman_active": false, "kinetic_energy": "O 53%, Al 37%"}, {"frequency_cm-1": 335, "symmetry": "Ag", "relative_intensity": null, "raman_active": true, "kinetic_energy": "O 62%, Al 38%"}, {"frequency_cm-1": 359, "symmetry": "Au (∥ b)", "relative_intensity": 66, "raman_active": false, "kinetic_energy": "O 81%, Al 19%", "motion": "stretches Al–O"}, {"frequency_cm-1": 396, "symmetry": "Bg", "relative_intensity": null, "raman_active": true, "kinetic_energy": "O 97%"}, {"frequency_cm-1": 397, "symmetry": "Ag", "relative_intensity": null, "raman_active": true, "kinetic_energy": "Al 52%, O 48%"}, {"frequency_cm-1": 436, "symmetry": "Bg", "relative_intensity": null, "raman_active": true, "kinetic_energy": "O 98%"}, {"frequency_cm-1": 458, "symmetry": "Bu (⊥ b)", "relative_intensity": 4, "raman_active": false, "kinetic_energy": "O 86%"}, {"frequency_cm-1": 460, "symmetry": "Ag", "relative_intensity": null, "raman_active": true, "kinetic_energy": "O 62%, Al 38%"}, {"frequency_cm-1": 481, "symmetry": "Bu (⊥ b)", "relative_intensity": 72, "raman_active": false, "kinetic_energy": "Al 52%, O 39%", "motion": "stretches Al–O"}, {"frequency_cm-1": 517, "symmetry": "Bu (⊥ b)", "relative_intensity": 30, "raman_active": false, "kinetic_energy": "Ti 37%, O 33%, Al 30%"}, {"frequency_cm-1": 540, "symmetry": "Ag", "relative_intensity": null, "raman_active": true, "kinetic_energy": "O 65%, Al 35%"}, {"frequency_cm-1": 548, "symmetry": "Au (∥ b)", "relative_intensity": 28, "raman_active": false, "kinetic_energy": "O 71%, Al 29%", "motion": "stretches Al–O"}, {"frequency_cm-1": 565, "symmetry": "Bg", "relative_intensity": null, "raman_active": true, "kinetic_energy": "O 73%, Al 27%", "motion": "stretches Al–O"}, {"frequency_cm-1": 576, "symmetry": "Ag", "relative_intensity": null, "raman_active": true, "kinetic_energy": "O 54%, Al 46%"}, {"frequency_cm-1": 578, "symmetry": "Bu (⊥ b)", "relative_intensity": 7, "raman_active": false, "kinetic_energy": "Al 62%, O 25%"}, {"frequency_cm-1": 590, "symmetry": "Bu (⊥ b)", "relative_intensity": 100, "raman_active": false, "kinetic_energy": "O 71%, Al 25%", "motion": "stretches Al–O"}, {"frequency_cm-1": 658, "symmetry": "Ag", "relative_intensity": null, "raman_active": true, "kinetic_energy": "O 83%, Al 17%", "motion": "stretches Al–O"}, {"frequency_cm-1": 706, "symmetry": "Bu (⊥ b)", "relative_intensity": 44, "raman_active": false, "kinetic_energy": "O 72%, Al 28%", "motion": "stretches Al–O"}, {"frequency_cm-1": 736, "symmetry": "Ag", "relative_intensity": null, "raman_active": true, "kinetic_energy": "O 83%, Al 17%", "motion": "stretches Al–O"}, {"frequency_cm-1": 762, "symmetry": "Bu (⊥ b)", "relative_intensity": 0, "raman_active": false, "kinetic_energy": "O 87%", "motion": "stretches Al–O"}, {"frequency_cm-1": 802, "symmetry": "Bu (⊥ b)", "relative_intensity": 18, "raman_active": false, "kinetic_energy": "O 76%, Al 18%", "motion": "stretches Al–O"}, {"frequency_cm-1": 807, "symmetry": "Bg", "relative_intensity": null, "raman_active": true, "kinetic_energy": "O 67%, Al 33%", "motion": "stretches Al–O"}, {"frequency_cm-1": 807, "symmetry": "Ag", "relative_intensity": null, "raman_active": true, "kinetic_energy": "O 83%, Al 17%", "motion": "stretches Al–O"}, {"frequency_cm-1": 809, "symmetry": "Au (∥ b)", "relative_intensity": 39, "raman_active": false, "kinetic_energy": "O 68%, Al 32%", "motion": "stretches Al–O"}, {"frequency_cm-1": 895, "symmetry": "Ag", "relative_intensity": null, "raman_active": true, "kinetic_energy": "O 75%, Al 25%", "motion": "stretches Al–O"}]}, "structure": {"cell": {"a": 11.724, "b": 2.935, "c": 9.248, "beta": 123.82}, "sites": [["Al", "4i", 0.238, 0, 0.6323], ["Al", "4i", 0.4631, 0, 0.2892], ["Ti", "2a", 0, 0, 0], ["O", "4i", 0.1047, 0, 0.6846], ["O", "4i", 0.1702, 0, 0.2259], ["O", "4i", 0.3564, 0, 0.5435], ["O", "4i", 0.439, 0, 0.0834]], "relaxed_in": "r²SCAN", "starting_structure": "a calculated one, made by putting other elements into a structure from the Materials Project or the Crystallography Open Database and relaxing it with the learned potential PET-OMat"}, "ground_state": {"method": "r²SCAN", "program": "dft", "energy_above_hull_meV_per_atom": 21, "magnetic_order": "none"}, "notes_on_the_results": {"notes": ["The Born charges, as means over directions and each element's atoms, are 3.06 for Al, 4.86 for Ti and −2.14 for O. A line's dipole needn't follow from the mean Born charges, since their principal values run from 2.86 to 6.60 for Ti and from −3.51 to −1.04 for O."]}, "run_times": {"this_property": ["r²SCAN DFPT Γ-point phonons, permittivity and Born charges with their ground state (13 atoms, 108 k-points, further k-points of its own for the field's response): 40 s on 4 vCPUs (Intel Xeon 6975P-C)."]}}